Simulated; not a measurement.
{"formula": "Na2CaCeTe4", "space_group": "P2/m", "property": "spin–orbit splittings at the band edges", "method": {"name": "r²SCAN with spin–orbit coupling", "program": "dft", "known_error": "In our tests on 11 semiconductors with no atom heavier than tellurium, r²SCAN's split-off energies were typically 5% under the measured ones (in Carrier and Wei, arXiv:cond-mat/0403409), while its gaps are usually too narrow, and its spin splittings have had only one test against measurement (Sakano et al., arXiv:1205.3005)."}, "notes": ["The bands, and so the gap, were made self-consistent with spin–orbit coupling, with no atom moved.", "The crystal has an inversion, which with time reversal keeps every level twofold, so no band's spins are split.", "Coordinates of k are in the reciprocal axes of the conventional cell.", "The remaining notes are on the crystal's structure and ground state.", "r²SCAN leaves the 4f electron of trivalent Ce at the Fermi level, which can make an insulator a metal. A partly filled 4f shell has several states in r²SCAN, and a calculation can end in one that is up to 0.1 eV per atom above the lowest.", "Without spin–orbit coupling, a narrow gap in r²SCAN+rVV10 of a compound of Sb, Te, Hg or Tl can be too wide as well as too narrow.", "With spin–orbit coupling a gap in r²SCAN+rVV10 is usually too narrow, so it needn't be nearer the real one than the gap without."], "caution": "The crystal's structure or ground state is in some doubt; see the notes after the results.", "values": {"r²SCAN_gap_without_the_coupling_eV": 0.63, "r²SCAN_gap_with_the_coupling_eV": 0.41, "valence_top_at": "Γ", "conduction_bottom_at": "zone-boundary point k = (0.5, 0.5, −0.5)", "valence_spin_splitting_meV": 0, "valence_spin_splitting_coefficient_α_eV_Å": 0, "conduction_spin_splitting_meV": 0, "conduction_spin_splitting_coefficient_α_eV_Å": 0}, "structure": {"cell": {"a": 7.72, "b": 4.513, "c": 7.79, "beta": 109.2}, "sites": [["Na", "1a", 0, 0, 0], ["Na", "1e", 0.5, 0.5, 0], ["Ca", "1f", 0, 0.5, 0.5], ["Ce", "1g", 0.5, 0, 0.5], ["Te", "2m", 0.2547, 0, 0.7376], ["Te", "2n", 0.2608, 0.5, 0.2621]], "relaxed_in": "r²SCAN+rVV10", "starting_structure": "a calculated one from the Alexandria database"}, "ground_state": {"method": "r²SCAN+rVV10", "program": "dft", "energy_above_hull_meV_per_atom": 33, "magnetic_order": "none"}, "notes_on_the_results": {"notes": ["Without the coupling, neither edge is a threefold level that lies clear of the other bands, so no split-off energy is given.", "The remaining notes are on the crystal's structure and ground state.", "Its Ce comes out tetravalent, with no moment, which is doubtful in a compound without N, O, F or Cl: in our tests Ce was trivalent in all 30 such compounds that had a gap and a measured structure, though most of their formulas ask for that. So the real crystal, if it exists, may have moments on Ce, and then a narrower gap or none, whatever the method's usual error."]}, "run_times": {"this_property": ["r²SCAN single point, 2 runs (8 atoms): 9 s (36 k-points) and 23 s (144 k-points) on 4 vCPUs (Intel Xeon).", "r²SCAN single point with band energies (8 atoms, 96 k-points, bands at 163 k-points): 15 s on 16 vCPUs (Intel Xeon).", "r²SCAN single point with band energies, 2 runs (8 atoms, 96 k-points): 19 s (bands at 22 k-points) and 33 s (bands at 51 k-points) on 4 vCPUs (Intel Xeon).", "r²SCAN+SOC single point with band energies (8 atoms, 54 k-points, with a search for the band edges over many further k-points): 10 s on 16 vCPUs (Intel Xeon).", "Together these used 12 vCPU-minutes."]}}